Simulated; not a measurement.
{"formula": "BiMn2O5", "space_group": "Pbam", "property": "the electronic and static permittivities, Born charges and optical vibrations at Γ", "method": {"name": "the dielectric response, starting from the crystal as relaxed in HSE06", "program": "our DFT code", "as_run": ["Our DFT code calculated the response to a field by perturbation theory in HSE06, for the relaxed crystal, in its magnetic order and averaged over that order's domains."], "in_general": "Perturbation theory gives the electronic permittivity and, except in most magnets, the Born charges. Where it can't take the ground state's functional, another stands in. Harmonic vibrations give the ions' part. Against measurements, r²SCAN's electronic permittivity was typically 5% off (HSE06's 2%), at worst 31% high or 66% low, and the top frequency 3%. Across 120 crystals, r²SCAN's static permittivity was typically 4% off below 20, and 21% above. Our DFT code gives the electrons' response and force constants. A repeat uses VASP. Our own scripts take slopes where runs give only forces or Berry phases, impose symmetry and sum rules, find the modes, and apply Gonze and Lee's formulas."}, "caution": "Some of these results are doubtful; see the notes after them.", "values": {"electronic_permittivity": null, "static_permittivity": null, "refractive_index": null, "birefringence": null, "lowest_optical_vibration_at_Γ_in_cm⁻¹": null, "highest_vibration_at_Γ_without_the_longitudinal_shift_in_cm⁻¹": null, "highest_vibration_at_Γ_with_the_longitudinal_shift_in_cm⁻¹": null}, "structure": {"cell": {"a": 7.607, "b": 8.51, "c": 5.731}, "sites": [["Bi", "4g", 0.1633, 0.3356, 0], ["Mn", "4e", 0, 0, 0.2604], ["Mn", "4h", 0.0923, 0.6493, 0.5], ["O", "4f", 0, 0.5, 0.2861], ["O", "4g", 0.1517, 0.0552, 0], ["O", "4h", 0.1414, 0.0736, 0.5], ["O", "8i", 0.1127, 0.8015, 0.2543]], "relaxed_in": "HSE06", "starting_structure": "a measured one from the Crystallography Open Database"}, "notes_on_the_results": {"notes": ["Our DFT code calculated the response to a field by perturbation theory in HSE06, for the relaxed crystal, in its magnetic order and averaged over that order's domains.", "This tool's values are printed only as calculated, and are too unsure to count as results. The response to a field didn't converge with the k-points of our usual mesh, and a run on a finer one gave no result.", "Electronic permittivity ε∞, with the ions held: 5.33 along a, 6.35 along b and 6.65 along c, with a mean of 6.11. Well below the gap and above the vibrations, the mean gives a refractive index of 2.472, and the birefringence is 0.269.", "Born charges in e, as means over directions, with their range over an element's sites: Bi +5.02, Mn +3.56 to +4.29, O −2.75 to −2.28.", "The run for the vibrations at Γ was stopped at our time limit, so neither they nor the static permittivity are given."], "on_the_method": {"caveats": ["This tool's values are printed only as calculated, and are too unsure to count as results."]}}, "run_times": {"this_calculation": ["Our DFT code, HSE06 DFPT Γ-point phonons with their ground state, unfinished (64 atoms, 8 k-points, spin-polarised): 20 h on 32 vCPUs (Intel Xeon).", "Our DFT code, HSE06 single point (64 atoms, 8 k-points, spin-polarised): 2.6 min on 16 vCPUs (AMD EPYC).", "Our DFT code, HSE06 DFPT permittivity and Born charges with their ground state (64 atoms, 8 k-points, spin-polarised): 2.2 h on 32 vCPUs (AMD EPYC).", "Our DFT code, HSE06 DFPT permittivity and Born charges with their ground state, out of memory (64 atoms, 36 k-points, spin-polarised): 2.6 h on 32 vCPUs (Intel Xeon).", "Together these used 796 vCPU-hours."]}}